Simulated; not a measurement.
{"formula": "Ga2AmSe4", "space_group": "Cccm", "property": "effective masses", "method": {"name": "r²SCAN+rVV10 without spin–orbit coupling or phonons, as the bare bands' conductivity masses, averaged over each edge's carriers at 300 K", "program": "The DFT code and BoltzTraP2 26.3.1"}, "notes": ["A carrier's mass is the harmonic mean over directions.", "The distance to the next band is the least at one k-point, among the states within 0.1 eV of the edge.", "The moments are held in their order, which a real crystal may have lost at 300 K. Another order, even of nearly the same energy, can halve or double a heavy mass.", "In reality an actinide's 5f bands are much changed by spin–orbit coupling and by correlation, which are left out, so the figures for any edge that is made of them are only a rough guide.", "Coordinates of k are in the reciprocal axes of the conventional cell.", "The remaining notes are on the crystal's structure and ground state.", "Nearly all the compounds of Am from which the hull is built are copies of like elements' compounds, so a missing competing phase is likelier than usual.", "A partly filled 5f shell has several states in r²SCAN, and a calculation can end in one that is up to 0.1 eV per atom above the lowest, with another gap and another ranking of the magnetic orders. In our tests against measurement, r²SCAN bound trivalent americium too weakly, by about 0.8 eV for each Am atom, and tetravalent by 0.4. So it can make americium divalent where it really isn't.", "The ground state's moments on americium are the spins alone, without the orbital moments that spin–orbit coupling brings. In trivalent americium, the usual kind, the orbital moment cancels the spin, so americium may really have no moment.", "r²SCAN puts the filled 5f levels of americium too high and the empty ones too low, so the real gap may be much wider than r²SCAN's.", "With spin–orbit coupling a gap in r²SCAN+rVV10 is usually too narrow, so it needn't be nearer the real one than the gap without.", "r²SCAN+rVV10 can choose the wrong magnetic order, or give one to a crystal that really has none."], "caution": "Some of these results are doubtful; see the notes after them.", "structure": {"cell": {"a": 6.28, "b": 10.639, "c": 10.712}, "sites": [["Ga", "8l", 0.0015, 0.262, 0], ["Am", "4a", 0, 0, 0.25], ["Se", "8k", 0.25, 0.25, 0.1728], ["Se", "8l", 0.2331, 0.9226, 0]], "relaxed_in": "r²SCAN+rVV10", "starting_structure": "a guess, made by putting other elements into another crystal's structure, with its cell estimated from like compounds, by learned potentials and a fit to DFT's volumes"}, "values": {"electron_mass_mₑ": 0.33, "electron_masses_by_direction_mₑ": {"along a": 0.3, "along c": 0.33, "along b": 0.37}, "electron_density_of_states_mass_mₑ": 0.32, "effective_density_of_conduction_states_at_300_K_per_cm3": 4.6e+18, "conduction_bottom_at": "zone-boundary point k = (0, 1, 0)", "distance_to_the_next_conduction_band_of_its_spin_eV": 1.05, "hole_mass_mₑ": 39, "hole_masses_by_direction_mₑ": {"along b": 36, "along a": 38, "along c": 42}, "hole_density_of_states_mass_mₑ": 26, "effective_density_of_valence_states_at_300_K_per_cm3": 3.4e+21, "valence_top_at": "zone-boundary point k = (0, 0, 0.5)", "distance_to_the_next_valence_band_of_its_spin_eV": 0.0}, "ground_state": {"method": "r²SCAN+rVV10", "program": "dft", "energy_above_hull_meV_per_atom": 17, "magnetic_order": "antiferromagnetic", "kind_of_order_is_decided_in_this_method": false}, "notes_on_the_results": {"notes": ["Spin–orbit coupling, which is left out, takes much of r²SCAN+rVV10's gap, so the real masses may be far from these, and even several times lighter.", "The valence band comes within 0.02 eV of its top at the zone-boundary point k = (0, 1, 0) too.", "The gap of these bands, 0.14 eV, is well under HSE06's, 1.22, so a light band's mass is probably too light.", "A check of the slopes at some points suggests that the interpolation makes the holes about 11% too heavy.", "The remaining notes are on the crystal's structure and ground state.", "One compound that might be among its lowest competing phases, Ga₅Am₉Se₂₁ (structure by analogy, space group R3, with 70 atoms in its primitive cell), went uncalculated, so the energy above the hull may be too low.", "Another structure of this formula, one built by analogy with a form of EuGa₂Se₄, in space group Fddd, lies 8 meV per atom below the crystal.", "The magnetic order is undecided, since the lowest states are too close to rank with confidence."], "on_the_method": {"known_error": "We have no test on magnets or on bands as narrow as its holes', whose masses depend strongly on the functional, and whose real carriers often hop as small polarons."}}, "run_times": {"this_property": ["r²SCAN+rVV10 single point with band energies, 6 runs (14 atoms, 108 k-points, spin-polarised): from 71 s (bands at 32 k-points) to 7.3 min (bands at 320 k-points) on 16 vCPUs, summing to 22 min.", "BoltzTraP2, band interpolation and Boltzmann transport (14 atoms, 16 bands, 296 irreducible k-points): 11 s on 4 vCPUs (AMD EPYC).", "Together these used 5.9 vCPU-hours."]}}